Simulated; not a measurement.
{"formula": "Rb3IrO4", "space_group": "I4/mmm", "property": "Bader charges", "method": {"name": "r²SCAN, with Bader's analysis of the density", "program": "our DFT code", "known_error": "In our tests on over 100 crystals, our DFT code's and VASP's mean charges of an element differed by 0.01 e in the median, and by about 0.3 e at most, in perchlorates, where our DFT code's match a calculation with all the electrons."}, "notes": ["A Bader charge is not an oxidation state: in a salt it's usually smaller, and in an alloy it also counts how the atoms share the space.", "Our own script averages the atoms' charges, and gives any maximum of the density on a bond between two like atoms of a non-metal or metalloid to those atoms.", "The values leave out spin–orbit coupling.", "The remaining notes are on the crystal's structure and ground state.", "The magnetic orders were compared without spin–orbit coupling, which is strong on Ir, and can change which is lowest.", "r²SCAN can choose the wrong magnetic order, or give one to a crystal that really has none."], "caution": "The crystal's structure or ground state is in some doubt; see the notes after the results.", "values": {"mean_charges_e": {"Rb": 0.86, "Ir": 1.61, "O": -1.05}, "mean_basin_volumes_Å3": {"Rb": 24.7, "Ir": 19.9, "O": 16.1}}, "structure": {"cell": {"a": 6.542, "c": 7.416}, "sites": [["Rb", "2a", 0, 0, 0], ["Rb", "4d", 0, 0.5, 0.25], ["Ir", "2b", 0, 0, 0.5], ["O", "8h", 0.2999, 0.2999, 0]], "relaxed_in": "r²SCAN", "starting_structure": "a calculated one, made by putting other elements into a structure from the Materials Project or the Crystallography Open Database and relaxing it with the learned potential PET-OMat"}, "ground_state": {"method": "r²SCAN", "program": "our DFT code", "energy_above_hull_meV_per_atom": 0, "magnetic_order": "antiferromagnetic", "kind_of_order_is_decided_in_this_method": false}, "notes_on_the_results": {"notes": ["The remaining notes are on the crystal's structure and ground state.", "The magnetic order is undecided, since the lowest states are too close to rank with confidence.", "The gap depends on the order: in r²SCAN and on the same k-points, another state, with a net moment of 2.0 μB per formula unit, has a gap that is 0.18 eV narrower.", "Without a U, the gap in r²SCAN of a compound with moments on an open d shell can be several times too narrow."]}, "run_times": {"this_property": ["Our DFT code, r²SCAN single point with Bader charges (16 atoms, 128 k-points, spin-polarised): 41 s on 16 vCPUs (Intel Xeon)."]}}